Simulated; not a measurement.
{"property": "binding energies and charge levels of a defect pair", "host": "silicon", "formula": "Si", "space_group": "Fd-3m", "defect": "Te on a site of Si next to an interstitial Si", "symbol": "Te_Si–Si_i", "method": "The defects' values and the gaps are calculated by DFT, and not measured. The main ones are the hybrid HSE06's, with r²SCAN's beside them where those were obtained. The program is the DFT code, a plane-wave PAW code, at 420 eV, with one mean-value k-point in each supercell. In every functional the cell is held at r²SCAN's lattice, and the host's sites and the distances between them are r²SCAN's. At each charge r²SCAN relaxed many starts in the small cell (sites, bonds made or broken, spins and random moves), and the best of those in the main cell. HSE06 then relaxed the best few at the charges that might be stable, with further starts where a carrier might settle on one atom. In the main cell the lowest states' energies add r²SCAN's change from that k-point to a 2×2×2 mesh. Charged cells have Kumagai and Oba's correction (Phys. Rev. B 89, 195205), by our own code, with the static permittivity. Band edges are the perfect crystal's in the same functional, a hybrid's from a coarse mesh plus r²SCAN's change to a fine one, and they aren't shifted to the measured gap. As a check of the size, r²SCAN's lowest structures were relaxed again in the large cell. There is no spin–orbit coupling, dispersion term or vibrational energy. Each run's spin is collinear and fixed. Open shells with no net spin were tried only on dangling bonds in a covalent crystal, or where some moments had turned over by themselves. Holes on separate anions were mostly tried only with parallel spins, so their net spin is undecided.", "known_error": "Against 60 measured levels of pairs, most of them in Si and none a deep one in an oxide, this method's HSE06 missed by 0.09 eV on average and by at most 0.42, so close levels or spins may be in the wrong order, and 14 of the 60 came out metastable or at or beyond a band's edge. Against 18 measured binding energies HSE06 missed by 0.21 eV on average and by at most 0.74, nearly always binding too strongly. Other functionals' values weren't checked against measurements. Levels in wide-gap oxides and nitrides are probably less sure, since they move with the share of exact exchange. The large cell moved about 95% of r²SCAN's levels and bindings by 0.09 eV or less, though it tends to move a layered host's further. Searching 61 defects again, with three times the random moves, found a lower state in HSE06 for 5 of them, by 0.2 to 0.5 eV, and at 7 of 183 stable charges.", "definitions": "The two parts are nearest neighbours of their kinds of site, and an interstitial lies beside its partner or on an atom beside it. A binding energy is the separate parts' energy less the pair's, so it's positive where they attract. At a fixed charge the parts share it in the cheapest way that their counted states allow, which may leave a hole (h⁺) or an electron (e⁻) to the crystal. At a given Fermi level each has its own stable charge, and electrons come and go at that level. A neutral defect is the lowest of its neutral state and its charged ones with their carriers given to the crystal, at the band's edge or self-trapped. Each charge has the lowest sites, shape and spin that were found for it, so a level may join states on unlike sites. Levels are thermodynamic. Stable charges, structures and unlabelled values are HSE06's. A level at or just beyond an edge is of a localised state, and may lie inside the real gap, above all where HSE06's is too narrow. Another functional's values are for the same charges, from its own valence band, and may lie outside its own gap. They're left out where no such state was obtained in it, or its lowest isn't counted. A state isn't counted if a carrier has over 30% of its weight spread on the far half of the atoms, so shallow, hydrogen-like levels are missing, and such a donor or acceptor shows as charged across the gap. Nor is one in which the host breaks down at an extreme charge, by joining its anions with more holes than the parts bring or by further atoms leaving their sites, though most that have a milder charge's shape do count, as do most pairs with v_O at +2. Such states weren't searched in full. A state's energy is its cell's less the perfect cell's, with its electrons exchanged at the valence band's top and no reservoir for its atoms. Its nearest atoms are in Å from its middle. An atom's moment is the spin in its share of the cell, which can be a neighbour's dangling bond's. A small v is a vacancy.", "notes_with_values_in_HSE06_unless_they_name_another_method": ["Some of these results are doubtful; see the notes after them."], "band_gap_eV": {"HSE06": 1.14, "r2SCAN": 0.77}, "binding_energies": {"at_fixed_charge": [{"reaction": "Te_Si(0) + Si_i(0) → Te_Si–Si_i(0)", "binding_eV": {"HSE06": 2.29, "r2SCAN": 1.9, "r2SCAN_in_the_large_cell": 1.94}}], "by_fermi_level_in_HSE06": [{"fermi_level": "the valence band's top", "reaction": "Te_Si(+2) + Si_i(+2) + 4 e⁻ → Te_Si–Si_i(0)", "binding_eV": {"HSE06": -0.77}}, {"fermi_level": "mid-gap", "reaction": "Te_Si(+2) + Si_i(+2) + 4 e⁻ → Te_Si–Si_i(0)", "binding_eV": {"HSE06": 1.52}}, {"fermi_level": "the conduction band's bottom", "reaction": "Te_Si(0) + Si_i(-1) → Te_Si–Si_i(0) + e⁻", "binding_eV": {"HSE06": 2.24}}], "between_neutral_defects_in_HSE06": {"binding_eV": {"HSE06": 2.29}, "with_their_carriers_in_the_crystal": []}}, "stable_charges_in_HSE06": [0], "charge_transition_levels": [], "parts_alone": {"Te_Si": {"stable_charges_in_HSE06": [2, 1, 0], "charge_transition_levels": [{"transition": "(+2/+1)", "above_valence_band_eV": {"HSE06": 0.74, "r2SCAN": 0.4, "r2SCAN_in_the_large_cell": 0.4}, "below_conduction_band_in_HSE06_eV": 0.41}, {"transition": "(+1/0)", "above_valence_band_eV": {"HSE06": 1.01, "r2SCAN": 0.68, "r2SCAN_in_the_large_cell": 0.66}, "below_conduction_band_in_HSE06_eV": 0.13}]}, "Si_i": {"stable_charges_in_HSE06": [2, 0, -1], "charge_transition_levels": [{"transition": "(+2/0)", "above_valence_band_eV": {"HSE06": 0.66, "r2SCAN": 0.44, "r2SCAN_in_the_large_cell": 0.44}, "below_conduction_band_in_HSE06_eV": 0.49}, {"transition": "(0/-1)", "above_valence_band_eV": {"HSE06": 1.1, "r2SCAN": 0.83, "r2SCAN_in_the_large_cell": 0.8}, "below_conduction_band_in_HSE06_eV": 0.04}], "levels_of_metastable_charges_between": [{"transition": "(+2/+1)", "above_valence_band_eV": {"HSE06": 0.69, "r2SCAN": 0.42, "r2SCAN_in_the_large_cell": 0.42}, "below_conduction_band_in_HSE06_eV": 0.45}, {"transition": "(+1/0)", "above_valence_band_eV": {"HSE06": 0.62, "r2SCAN": 0.46, "r2SCAN_in_the_large_cell": 0.45}, "below_conduction_band_in_HSE06_eV": 0.53}]}}, "states": [{"method": "HSE06, with r²SCAN's change to the finer mesh in its energy", "charge": 4, "stable_for_fermi_levels_eV": null, "net_spin_μB": 0, "structure": "One Si lies between the sites, with 9 Si at 2.40 to 2.82 Å and 1 Te at 3.10 Å. One Te lies on a 4-fold site of Si, with 5 Si at 2.61 to 3.10 Å. Those two atoms are 3.10 Å apart.", "energy_eV": {"HSE06": -6979.599}, "of_which_Kumagai_Oba_correction_eV": 2.021}, {"method": "HSE06, with r²SCAN's change to the finer mesh in its energy", "charge": 3, "stable_for_fermi_levels_eV": null, "net_spin_μB": 1, "structure": "One Si lies between the sites, with 6 Si at 2.40 to 2.51 Å and 1 Te at 2.99 Å. One Te lies on a 4-fold site of Si, with 5 Si at 2.63 to 2.99 Å. Those two atoms are 2.99 Å apart. Its largest moments, in μB, are 0.26 on Si.", "energy_eV": {"HSE06": -6979.73}, "of_which_Kumagai_Oba_correction_eV": 1.218}, {"method": "HSE06, with r²SCAN's change to the finer mesh in its energy", "charge": 2, "stable_for_fermi_levels_eV": null, "net_spin_μB": 0, "structure": "One Si lies between the sites, with 7 Si at 2.33 to 2.99 Å and 1 Te at 2.63 Å. One Te lies between the sites, with 7 Si at 2.54 to 3.26 Å. A 4-fold site of Si is empty, 1.86 Å from the Si and 1.05 Å from the Te. Those two atoms are 2.63 Å apart.", "energy_eV": {"HSE06": -6979.885}, "of_which_Kumagai_Oba_correction_eV": 0.615}, {"method": "HSE06, with r²SCAN's change to the finer mesh in its energy", "charge": 1, "stable_for_fermi_levels_eV": null, "net_spin_μB": 1, "structure": "One Te lies between the sites, with 5 Si at 2.45 to 3.10 Å. One Si lies between the sites, with 3 Si at 2.28 to 2.94 Å and 1 Te at 2.45 Å. A 4-fold site of Si is empty, 1.25 Å from the Te and 1.36 Å from the Si. Those two atoms are 2.45 Å apart. Its largest moments, in μB, are 0.48 on Si.", "energy_eV": {"HSE06": -6979.938}, "of_which_Kumagai_Oba_correction_eV": 0.206}, {"method": "HSE06, with r²SCAN's change to the finer mesh in its energy", "charge": 0, "stable_for_fermi_levels_eV": [0.0, 1.14], "net_spin_μB": 0, "structure": "One Si lies between the sites, with 4 Si at 2.29 to 2.35 Å. One Si lies between the sites, with 4 Si at 2.29 to 2.44 Å. One Si lies between the sites, with 3 Si at 2.29 to 2.35 Å and 1 Te at 2.42 Å. One Te lies between the sites, with 5 Si at 2.42 to 3.13 Å. A 4-fold site of Si is empty, 1.02 Å from the Si, 1.83 Å from the Si and 3.29 Å from the Si. A 4-fold site of Si is empty, 3.08 Å from the Si, 3.59 Å from the Si and 1.23 Å from the Si. A 4-fold site of Si is empty, 2.24 Å from the Si, 1.28 Å from the Si and 2.66 Å from the Si.", "energy_eV": {"HSE06": -6980.13}, "of_which_Kumagai_Oba_correction_eV": 0, "nearest_atoms": ["Si -0.85 0.85 0.99", "Si -0.95 0.95 -1.29", "Si 0.79 -0.79 1.40", "Te 1.21 -1.22 -0.94", "Si -0.21 -2.75 2.05", "Si 2.75 0.21 2.05", "Si 0.03 2.81 1.90", "Si -2.81 -0.02 1.90", "Si -1.56 -1.14 -2.36", "Si 1.14 1.56 -2.36", "Si -2.67 2.67 -1.27", "Si 2.95 -2.94 -1.23", "Si 1.38 1.56 3.36", "Si -1.56 -1.38 3.36", "Si 1.30 -4.08 -2.44", "Si 4.09 -1.30 -2.44"], "next_state_found": {"method": "HSE06, with r²SCAN's change to the finer mesh in its energy", "higher_by_eV": {"HSE06": 0.2}, "net_spin_μB": 0, "structure": "One Te lies between the sites, with 6 Si at 2.42 to 3.08 Å. Of the host's other atoms, these have drawn apart: Si–Si from 2.36 to 4.31 Å."}}, {"method": "HSE06, with r²SCAN's change to the finer mesh in its energy", "charge": -1, "stable_for_fermi_levels_eV": null, "net_spin_μB": 1, "structure": "One Si lies between the sites, with 4 Si at 2.29 to 2.45 Å. One Si lies between the sites, with 3 Si at 2.29 to 2.35 Å and 1 Te at 2.43 Å. One Te lies between the sites, with 5 Si at 2.43 to 3.09 Å. A 4-fold site of Si is empty, 3.62 Å from the Si, 1.21 Å from the Si and 1.38 Å from the Te. A 4-fold site of Si is empty, 1.30 Å from the Si, 2.62 Å from the Si and 1.81 Å from the Te. The two empty sites are 2.36 Å apart. Of the host's other atoms, these have drawn apart: Si–Si from 2.36 to 3.35 Å. Its largest moments, in μB, are 0.11 on Si.", "energy_eV": {"HSE06": -6978.842}, "of_which_Kumagai_Oba_correction_eV": -0.016}, {"method": "HSE06, with r²SCAN's change to the finer mesh in its energy", "charge": -2, "stable_for_fermi_levels_eV": null, "net_spin_μB": 0, "structure": "One Si lies between the sites, with 4 Si at 2.29 to 2.46 Å. One Si lies between the sites, with 3 Si at 2.30 to 2.36 Å and 1 Te at 2.43 Å. One Te lies between the sites, with 5 Si at 2.43 to 3.09 Å. A 4-fold site of Si is empty, 3.65 Å from the Si, 1.20 Å from the Si and 1.41 Å from the Te. A 4-fold site of Si is empty, 1.33 Å from the Si, 2.59 Å from the Si and 1.80 Å from the Te. The two empty sites are 2.36 Å apart. Of the host's other atoms, these have drawn apart: Si–Si from 2.36 to 3.28 Å.", "energy_eV": {"HSE06": -6977.37}, "of_which_Kumagai_Oba_correction_eV": 0.131}], "search": {"charges_tried": [-2, -1, 0, 1, 2, 3, 4, 5, 6], "r2SCAN_relaxations_in_the_small_cell": 486, "r2SCAN_relaxations_in_the_main_cell": 47, "HSE06_relaxations": 25}, "host_crystal": {"lattice": "relaxed in r²SCAN", "primitive_cell_Å": ["0.0000 2.7221 -2.7221", "-2.7221 -2.7221 0.0000", "0.0000 2.7221 2.7221"], "atoms_Å": ["Si -2.0415 0.6805 -2.0416", "Si -0.6805 2.0416 2.0416"], "static_permittivity_in_r2SCAN_xx_yy_zz": [11.7, 11.7, 11.7], "supercells": {"small": {"atoms": 64, "nearest_image_Å": 10.9}, "main": {"atoms": 216, "nearest_image_Å": 16.3, "matrix": [[-3, -6, -3], [-3, 0, 3], [-3, 0, -3]], "k_point": [0.23, -0.23, -0.25]}, "large": {"atoms": 512, "nearest_image_Å": 21.8}}}, "notes_on_the_results": {"notes_with_values_in_HSE06_unless_they_name_another_method": ["Te_Si–Si_i(0) has more of the host's atoms off their sites than at +2, so its further carriers may be held by the rearranged host as much as by the defect."]}, "run_times": ["search of many r²SCAN relaxations, four at a time, in the small cell, 14 runs (64 to 65 atoms): 398 to 1,497 s each on 16 vCPUs (AMD EPYC, Intel Xeon).", "r²SCAN relaxation, in the main cell, 48 runs: 70 to 552 s each on 8 vCPUs (AMD EPYC, Intel Xeon).", "HSE06 band edges, in the primitive cell (2 atoms): 7 s on 32 vCPUs (AMD EPYC).", "r²SCAN band edges, in the primitive cell, 2 runs (2 atoms): 6 to 14 s each on 32 vCPUs (AMD EPYC).", "HSE06 relaxation, in the main cell, 26 runs: 7 to 41 s each on one H100.", "r²SCAN single point, in the main cell on 2×2×2 k-points, 33 runs: 87 to 757 s each on 16 vCPUs (AMD EPYC, Intel Xeon).", "r²SCAN single point, in the main cell, 15 runs: 43 to 153 s each on 8 vCPUs (AMD EPYC, Intel Xeon).", "r²SCAN relaxation, in the large cell: 113 s on 32 vCPUs (AMD EPYC).", "r²SCAN relaxation, in the large cell, 5 runs: 9 to 18 s each on one H100."]}